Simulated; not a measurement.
{"formula": "LuBr2Cl", "space_group": "C2/m", "property": "one free layer's structure and bands, and the energy to peel it off the crystal", "method": {"name": "r²SCAN+rVV10, with HSE06 for the gap that is marked so", "program": "dft", "known_error": "In our tests its exfoliation energies lay within the wide scatter of measurements for three crystals and 35% under the one measurement for a fourth, the gaps of 11 monolayers were on average a fifth narrower than tunnelling spectra give on a substrate (which itself narrows them), and the ionisation energies of three dichalcogenides were within 0.15 eV of the usual values on a substrate, so that with the narrow gaps their affinities came out 0.4 to 0.6 eV too large, while wide-gap BN's ionisation energy was 1.5 eV too small. Those tests were all without HSE06."}, "notes": ["Here k is in the reciprocal vectors of the layer's cell.", "The layer's values leave out spin–orbit coupling.", "The shortest contact between the crystal's layers is Br–Br.", "The layer was relaxed with about 14 Å of vacuum between its images, keeping its symmetry, and wasn't tested for distortions or unstable vibrations. Its cell is converged to about 0.3% by its stress, with any steps made between relaxations in fixed cells.", "The space group and the ground state are the bulk crystal's, as are the sizes of the errors in the later notes, though their warnings about the method hold for the layer too.", "The remaining notes are on the crystal's structure and ground state.", "The gap of a halide in r²SCAN+rVV10 is typically 25 to 35% too narrow, by our tests."], "caution": "Some of these results are doubtful; see the notes after them.", "values": {"exfoliation_energy_meV_per_Å2": 9.9, "exfoliation_energy_meV_per_atom": 50, "exfoliation_energy_from_a_better_stacking_meV_per_Å2": 10.3, "layer_band_gap_eV": 4.86, "layer_gap_is_direct": null, "layer_least_direct_gap_eV": 4.93, "layer_least_direct_gap_at": "k = (0.5, −0.5)", "layer_band_gap_hse06_eV": 5.66, "layer_ionisation_energy_eV": 7.84, "layer_electron_affinity_eV": 2.98, "layer_magnetic_order": "none", "layer_thickness_between_outermost_nuclei_Å": 3.17, "layer_strain_when_freed_percent": {"least": 0.1, "greatest": 0.4}, "layer_spacing_in_the_crystal_Å": 6.29, "shortest_contact_between_layers_Å": 3.85}, "structure": {"free_layer": {"layer_group_in_its_standard_setting": "c2/m11", "cell": {"a": 6.784, "b": 6.784, "gamma": 118.7}, "columns": ["element", "x", "y", "height_Å"], "atoms": [["Lu", 0.165, 0.835, 0.0], ["Lu", 0.835, 0.165, 0.0], ["Br", 0.1473, 0.4975, -1.585], ["Br", 0.4975, 0.1473, -1.585], ["Br", 0.5025, 0.8527, 1.585], ["Br", 0.8527, 0.5025, 1.585], ["Cl", 0.8631, 0.8631, -1.441], ["Cl", 0.1369, 0.1369, 1.441]], "relaxed_in": "r²SCAN+rVV10"}, "bulk_crystal": {"cell": {"a": 6.908, "b": 11.628, "c": 6.676, "beta": 109.54}, "sites": [["Lu", "4g", 0, 0.1647, 0], ["Br", "8j", 0.2454, 0.172, 0.7523], ["Cl", "4i", 0.2109, 0, 0.2329]], "relaxed_in": "r²SCAN+rVV10", "starting_structure": "a calculated one, made by putting other elements into a structure from the Materials Project or the Crystallography Open Database and relaxing it with the learned potential PET-OMat"}}, "ground_state": {"method": "r²SCAN+rVV10", "program": "dft", "energy_above_hull_meV_per_atom": 4, "magnetic_order": "none"}, "notes_on_the_results": {"notes": ["By an estimate from runs of rigid layers, the crystal would gain 0.4 meV/Å² by sliding its layers to another stacking.", "The layer's gap comes out indirect, with its valence top at k = (0.5, −0.5) and its conduction bottom at k = (0.5, 0), but by under 0.1 eV, too little for the method to settle.", "In HSE06, by the DFT code, at the same positions and without spin–orbit coupling, the layer's gap is 5.66 eV, direct or nearly so. The crystal's gap in HSE06 is 5.22 eV."]}, "run_times": {"this_property": ["r²SCAN+rVV10 single point, 9 runs (8 atoms): from 8 s (16 k-points, cell with vacuum) to 19 s (80 k-points) on 4 vCPUs (Intel Xeon), summing to 1.9 min.", "r²SCAN+rVV10 relaxation in a fixed cell, 4 runs (8 atoms, 16 k-points, cell with vacuum): from 5 s to 15 s (both of those: 4 steps) on 16 vCPUs, summing to 37 s.", "r²SCAN+rVV10 single point with band energies, 2 runs (8 atoms, 16 k-points, cell with vacuum): 8 s (bands at 33 k-points) and 10 s (bands at 34 k-points) on 16 vCPUs (Intel Xeon).", "HSE06 single point with band energies, 2 runs (8 atoms): 14 s (3×3×3 k-mesh, bands at 2 k-points) and 17 s (9 k-points, bands at 6 k-points, cell with vacuum) on 16 vCPUs (Intel Xeon).", "Together these used 31 vCPU-minutes."]}}